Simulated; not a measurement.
{"formula": "C10H13NO5Rh", "space_group": "P-1", "property": "electric field gradients and quadrupole couplings", "method": {"name": "r²SCAN+rVV10", "program": "dft", "known_error": "In our tests on 74 crystals, 83 quadrupole couplings of various elements lay typically 10% from the measured ones, and within 25% four times in five, though small ones can be far off."}, "notes": ["The gradients are for atoms at rest. Vzz is the tensor's principal value of largest size. A coupling is the size of eQVzz/h, for the isotope's tabulated quadrupole moment Q (Stone, IAEA, INDC(NDS)-0833, 2021). A site's number counts its element's sites in the structure's order.", "Our tests had no ²H, and no ¹⁴N in a molecule. Where water or a CH₃, NH₃ or NH₄ group turns, a measured coupling is an average, and can be far smaller.", "The remaining notes are on the crystal's structure and ground state.", "In a crystal of molecules, the gap in r²SCAN+rVV10 was typically 35 to 45% narrower than by G₀W₀ in our tests."], "caution": "Some of these results are doubtful; see the notes after them.", "structure": {"cell": {"a": 6.991, "b": 8.041, "c": 10.454, "alpha": 91.21, "beta": 96.49, "gamma": 115.01}, "sites": [["N", "2i", 0.1316, 0.3906, 0.23], ["H", "2i", 0.0413, 1.0118, 0.3741], ["H", "2i", 0.018, 0.8706, 0.0493], ["H", "2i", 0.0322, 0.4844, 0.6882], ["H", "2i", 0.0916, 0.8359, 0.3043], ["H", "2i", 0.0977, 0.0957, 0.7796], ["H", "2i", 0.2459, 0.9405, 0.54], ["H", "2i", 0.2722, 0.2535, 0.1344], ["H", "2i", 0.3307, 0.5864, 0.8716], ["H", "2i", 0.3043, 0.7537, 0.1763], ["H", "2i", 0.2793, 0.8903, 0.7031], ["H", "2i", 0.427, 0.9605, 0.102], ["H", "2i", 0.4258, 0.2849, 0.8485], ["H", "2i", 0.5016, 0.0445, 0.6363], ["Rh", "2i", 0.3736, 0.4648, 0.4039], ["C", "2i", 0.0266, 0.7828, 0.9723], ["C", "2i", 0.0342, 0.5665, 0.7726], ["C", "2i", 0.0327, 0.1181, 0.6855], ["C", "2i", 0.1355, 0.2851, 0.1301], ["C", "2i", 0.2004, 0.625, 0.8737], ["C", "2i", 0.1988, 0.7376, 0.9761], ["C", "2i", 0.2033, 0.2597, 0.6206], ["C", "2i", 0.3533, 0.9201, 0.6148], ["C", "2i", 0.3726, 0.8104, 0.0888], ["C", "2i", 0.4008, 0.7635, 0.5738], ["O", "2i", 0.1538, 0.2823, 0.5045], ["O", "2i", 0.3021, 0.6709, 0.468], ["O", "2i", 0.3868, 0.3487, 0.6861], ["O", "2i", 0.4602, 0.2634, 0.3517], ["O", "2i", 0.4558, 0.233, 0.9276]], "relaxed_in": "r²SCAN+rVV10", "starting_structure": "a measured one from the Crystallography Open Database"}, "values": {"sites": {"N": {"Vzz_1e21_V_per_m2": -6.93, "asymmetry": 0.21, "Vzz_axis": "at 59° to its shortest bond (to C)", "isotope": "14N", "quadrupole_coupling_size_MHz": 3.43, "highest_NQR_line_MHz": 2.75}, "H1": {"Vzz_1e21_V_per_m2": 2.7, "asymmetry": 0.03, "isotope": "2H", "quadrupole_coupling_size_MHz": 0.186, "highest_NQR_line_MHz": 0.141}, "H2": {"Vzz_1e21_V_per_m2": 2.9, "asymmetry": 0.06, "isotope": "2H", "quadrupole_coupling_size_MHz": 0.201, "highest_NQR_line_MHz": 0.153}, "H3": {"Vzz_1e21_V_per_m2": 2.78, "asymmetry": 0.07, "isotope": "2H", "quadrupole_coupling_size_MHz": 0.192, "highest_NQR_line_MHz": 0.147}, "H4": {"Vzz_1e21_V_per_m2": 2.79, "asymmetry": 0.03, "isotope": "2H", "quadrupole_coupling_size_MHz": 0.193, "highest_NQR_line_MHz": 0.146}, "H5": {"Vzz_1e21_V_per_m2": 2.8, "asymmetry": 0.04, "isotope": "2H", "quadrupole_coupling_size_MHz": 0.194, "highest_NQR_line_MHz": 0.147}, "H6": {"Vzz_1e21_V_per_m2": 2.86, "asymmetry": 0.05, "isotope": "2H", "quadrupole_coupling_size_MHz": 0.198, "highest_NQR_line_MHz": 0.151}, "H7": {"Vzz_1e21_V_per_m2": 2.78, "asymmetry": 0.07, "isotope": "2H", "quadrupole_coupling_size_MHz": 0.192, "highest_NQR_line_MHz": 0.147}, "H8": {"Vzz_1e21_V_per_m2": 2.87, "asymmetry": 0.04, "isotope": "2H", "quadrupole_coupling_size_MHz": 0.199, "highest_NQR_line_MHz": 0.151}, "H9": {"Vzz_1e21_V_per_m2": 2.62, "asymmetry": 0.08, "isotope": "2H", "quadrupole_coupling_size_MHz": 0.181, "highest_NQR_line_MHz": 0.14}, "H10": {"Vzz_1e21_V_per_m2": 2.81, "asymmetry": 0.03, "isotope": "2H", "quadrupole_coupling_size_MHz": 0.194, "highest_NQR_line_MHz": 0.147}, "H11": {"Vzz_1e21_V_per_m2": 2.57, "asymmetry": 0.07, "isotope": "2H", "quadrupole_coupling_size_MHz": 0.178, "highest_NQR_line_MHz": 0.137}, "H12": {"Vzz_1e21_V_per_m2": 3.57, "asymmetry": 0.17, "isotope": "2H", "quadrupole_coupling_size_MHz": 0.247, "highest_NQR_line_MHz": 0.195}, "H13": {"Vzz_1e21_V_per_m2": 2.79, "asymmetry": 0.02, "isotope": "2H", "quadrupole_coupling_size_MHz": 0.193, "highest_NQR_line_MHz": 0.146}, "Rh": {"Vzz_1e21_V_per_m2": -15.3, "asymmetry": 0.24}, "C1": {"Vzz_1e21_V_per_m2": 2.69, "asymmetry": 0.13}, "C2": {"Vzz_1e21_V_per_m2": 2.8, "asymmetry": 0.79}, "C3": {"Vzz_1e21_V_per_m2": 1.09, "asymmetry": 0.48}, "C4": {"Vzz_1e21_V_per_m2": 2.99, "asymmetry": 0.82}, "C5": {"Vzz_1e21_V_per_m2": 2.88, "asymmetry": 0.09}, "C6": {"Vzz_1e21_V_per_m2": 3.76, "asymmetry": 0.18}, "C7": {"Vzz_1e21_V_per_m2": 3.6, "asymmetry": 0.67}, "C8": {"Vzz_1e21_V_per_m2": 1.0, "asymmetry": 0.35}, "C9": {"Vzz_1e21_V_per_m2": 3.14, "asymmetry": 0.28}, "C10": {"Vzz_1e21_V_per_m2": 3.6, "asymmetry": 0.64}, "O1": {"Vzz_1e21_V_per_m2": 9.92, "asymmetry": 0.83, "isotope": "17O", "quadrupole_coupling_size_MHz": 6.14, "highest_NQR_line_MHz": 1.67}, "O2": {"Vzz_1e21_V_per_m2": 9.98, "asymmetry": 0.75, "isotope": "17O", "quadrupole_coupling_size_MHz": 6.18, "highest_NQR_line_MHz": 1.7}, "O3": {"Vzz_1e21_V_per_m2": 9.96, "asymmetry": 0.61, "isotope": "17O", "quadrupole_coupling_size_MHz": 6.17, "highest_NQR_line_MHz": 1.74}, "O4": {"Vzz_1e21_V_per_m2": 9.99, "asymmetry": 0.69, "isotope": "17O", "quadrupole_coupling_size_MHz": 6.18, "highest_NQR_line_MHz": 1.72}, "O5": {"Vzz_1e21_V_per_m2": -16.5, "asymmetry": 0.99, "isotope": "17O", "quadrupole_coupling_size_MHz": 10.2, "highest_NQR_line_MHz": 2.71}}}, "ground_state": {"method": "r²SCAN+rVV10", "program": "dft", "energy_above_hull_meV_per_atom": 171, "magnetic_order": "none"}, "notes_on_the_results": {"notes": ["By Löwdin's projections, N's p orbital along the axis of Vzz holds 1.54 electrons, and the two across it 1.19 each on average. These counts move charge from anions to cations, so they compare only between sites with like neighbours, and to about 0.03 electron. In our tests such counts followed large changes of a gradient, but not always those of about 10%.", "Where the asymmetry is near 1, Vzz's sign and axis say little.", "The remaining notes are on the crystal's structure and ground state.", "Its volume ends 8% smaller than in the measured structure from which it began. The calculation leaves out thermal and zero-point expansion."]}, "run_times": {"this_property": ["r²SCAN+rVV10 single point with electric field gradients (60 atoms, 80 k-points): 43 s on 16 vCPUs (Intel Xeon).", "r²SCAN+rVV10 single point (60 atoms, 80 k-points): 32 s on 16 vCPUs (AMD EPYC).", "Together these used 20 vCPU-minutes."]}}